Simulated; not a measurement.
{"formula": "Au5In", "space_group": "C2/m", "property": "orbital make-up of the electronic states", "method": {"name": "r²SCAN, with Löwdin's projections of the states", "program": "our DFT code", "known_error": "In our tests on 61 crystals, our DFT code and VASP agreed within 0.05 eV on a centre and 1 point on a share nine times in ten, but another choice of orbitals often changes a share by 10 to 60% of itself, and typically moves a centre by 0.1 eV, or by 0.3 for an early metal's d and 0.7 for a metal's p."}, "notes": ["Our DFT code projects the states on free atoms' orbitals, made orthogonal by Löwdin's method, and our own script averages over energy, so counts and shares are approximate.", "A shell's centre is the mean energy of the middle 80% of its filled states, over all its element's atoms, and its marks are the means around their 10% and 90% points. Its count includes its share of the bonds, so a formally empty shell has one too.", "Energies are from the Fermi level, and states are counted down to −12 eV, or −17 for In 5s and In 5p. A shell may have gaps between its marks, so its centre is a mean and needn't be a level. Weight in a distant band can pull a mark far out, and the centre too.", "Densities of states are of both spins, and are converged to about 5%, except beside narrow peaks and in dips. Those at the Fermi level are averaged over about 0.1 eV, so beside a steep edge they take in its tail.", "These states are calculated without spin–orbit coupling, which would split Au 5d and In 5p."], "caution": "Some of these results are doubtful; see the notes after them.", "values": {"filled_shells": {"Au 5d": {"electrons_per_atom": 9.7, "centre_eV": -4.58, "lower_mark_eV": -6.4, "upper_mark_eV": -2.7}, "In 5s": {"electrons_per_atom": 1.3, "centre_eV": -6.33, "lower_mark_eV": -9.3, "upper_mark_eV": -1.0}, "In 5p": {"electrons_per_atom": 2.4, "centre_eV": -4.37, "lower_mark_eV": -7.6, "upper_mark_eV": -0.6}}, "states_at_the_fermi_level_per_eV_per_atom": 0.29, "mean_states_per_eV_per_atom_in_ranges_from_the_fermi_level": {"−1.5 to 0 eV": 0.29, "−0.3 to 0 eV": 0.29, "0 to 0.3 eV": 0.29, "0 to 1.5 eV": 0.28}, "shares_at_the_fermi_level_percent": {"Au 5d": 25, "In 5p": 23, "In 5s": 8, "the rest": 44}, "states_at_the_fermi_level_per_eV_per_atom_of_its_element": {"Au 5d": 0.088, "In 5s": 0.14, "In 5p": 0.4}}, "structure": {"cell": {"a": 9.423, "b": 4.133, "c": 5.91, "beta": 109.4}, "sites": [["Au", "2a", 0, 0, 0], ["Au", "4i", 0.3295, 0, 0.669], ["Au", "4i", 0.3379, 0, 0.1674], ["In", "2c", 0, 0, 0.5]], "relaxed_in": "r²SCAN", "starting_structure": "a calculated one from the Alexandria database"}, "ground_state": {"method": "r²SCAN", "program": "our DFT code", "energy_above_hull_meV_per_atom": 5, "magnetic_order": "none"}, "notes_on_the_results": {"notes": ["Within 1.5 eV of the Fermi level the density of states, per eV and atom and averaged over about 0.1 eV, is highest (0.34) at −0.70 eV. Within 1.5 eV of the Fermi level it is lowest (0.25) at −1.10 eV.", "The rest of the states lies in shells that aren't named, such as most elements' outer s, or in no orbital, as between the atoms. At the Fermi level it is so large that the named shells are a poor description. Most metals' empty p shells aren't projected on, so their neighbours' counts and shares take in part of that weight.", "The remaining notes are on the crystal's structure and ground state.", "The crystal's relaxation began in space group Cm with 6 atoms in the primitive cell, and ended within 0.03 Å of the higher symmetry of space group C2/m."]}, "run_times": {"this_property": ["Our DFT code, r²SCAN single point with density of states (6 atoms, 700 k-points, 3,888-point k-mesh for the density of states): 2.5 min on 16 vCPUs (Intel Xeon)."]}}